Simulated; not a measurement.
{"reaction": "MoF2Cl3 → MoF2Cl2 + Cl", "what": "Loss of Cl from trichlorodifluoromolybdenum as a radical, in the gas", "about": "Each species is calculated as one uncharged molecule in vacuum, in its lowest form found, whatever its form in a real solid, liquid or vapour. Molecules are chosen to fill series, and some have never been made.", "series": ["Loss of Cl from MoCl3Z2 as a radical, in the gas", "Loss of Cl from MoClₙF₅₋ₙ as a radical, in the gas"], "method": {"program": "The DFT code, in Gaussian basis sets, with all electrons and scalar relativity (X2C).", "structures": "Shapes, conformers and spins were searched with the learned potential OrbMol-v2. The lowest few of each spin were then relaxed in PBE0-D3(BJ), which also gave the harmonic vibrations. That used x2c-TZVPPall on C and H, and the energies' basis on other atoms.", "energies": "Single points on those structures, each with a search for lower electronic states, in x2c-TZVPPall (quadruple zeta from K on) with added diffuse functions, and with no counterpoise correction. Open shells are unrestricted, and so is a singlet where that lowers it. Each species has the spin that is lowest in ωB97M-V, which is the main method. ωB97M(2) is a double hybrid. Its second-order term can fail badly for a partly filled d shell, above all in the first row.", "CCSD(T)": "On restricted Hartree–Fock orbitals, in x2c-TZVPPall, plus MP2's change on going to x2c-QZVPPall with added diffuse functions. Hf to Hg instead have cc-pwCVTZ-PP and cc-pwCVQZ-PP, with core potentials. The valence is correlated, with any shells just under it, and the rest is frozen. It isn't extrapolated to a complete basis.", "thermal_terms": "An ideal gas at 1 bar, of rigid rotors with PBE0-D3(BJ)'s unscaled harmonic vibrations. The entropy of modes under about 100 cm⁻¹ is damped by Grimme's formula. Only one conformer counts, so entropies and free energies of floppy molecules are rough. All the methods share these terms, and the spin–orbit shift.", "charges_and_bond_orders": "Intrinsic charges and spin populations come from the DFT code's own form of intrinsic atomic orbitals, and bond orders are Wiberg–Mayer indices in similar orbitals.", "spin_orbit_coupling": "Its shift is that of self-consistent two-component PBE0, in a triple-zeta basis with spin–orbit core potentials on heavy atoms. A light degenerate radical has its first-order lowering instead, and a free F, Cl or Br atom has its hydride's shift plus that lowering (an atom's from the DFT code's built-in PBE atom)."}, "check_against_measurements": "On 30 measured transition metals' bond enthalpies (nearly all to F, Cl or methyl, and none of them to Zr or Hf), ωB97M-V is off by a mean of 18 kJ/mol (4.8%), and passes the marks that were set beforehand. Its changes between like molecules are 23% off, and 47 of the 49 clear ones have the right sign. The other methods' mean errors are PBE0-D3(BJ) 3.7%, r²SCAN-D4 6.2%, ωB97M(2) 5.3%, CCSD(T) 3.8% on 25. CCSD(T)'s leaves out 1 case with a free Cu atom or opposed spins, withheld by a rule made after this check showed that such values can be far off.", "check_of_the_search": "Of 139 random reactions that were searched again, with 2.5 times the effort and other random starts, 0 of 263 species and 2 of 32 saddles came out over 4 kJ/mol lower. The largest fall in a barrier was 41 kJ/mol (13%). The reaction enthalpies moved by a mean of 0.1 kJ/mol (0.04%). That leaves out 1 whose repeat hadn't ended.", "products_less_reactants": {"enthalpy_at_298_K_kJ_per_mol": {"ωB97M-V": 212.6, "PBE0-D3(BJ)": 225.7, "r²SCAN-D4": 255.8, "ωB97M(2)": 228.9, "CCSD(T)": 216.0}, "agreement": "The 5 values agree on its sign. They span 43 kJ/mol, or 20% of ωB97M-V's.", "its_parts_kJ_per_mol": {"ωB97M-V electronic energy": 218.8, "spin–orbit shift": -3.5, "PBE0-D3(BJ) zero-point energy": -6.1, "heating to 298 K": 3.3}, "PBE0-D3(BJ)_entropy_at_298_K_J_per_mol_K": 149, "ωB97M-V_Gibbs_energy_at_1_bar_kJ_per_mol": {"298 K": 168, "500 K": 139, "700 K": 109}, "D3(BJ)_dispersion's_part_of_PBE0's_value_kJ_per_mol": 8.2}, "the_broken_bond_in_PBE0-D3(BJ)": {"ligand": "Cl", "distances_Å": {"Mo–Cl": 2.288}, "bond_order": 0.87, "relaxed_force_constant_N_per_m": 229, "ligand's_intrinsic_charge_e": -0.33, "ligand's_Bader_charge_e": -0.47, "electronic_energy_to_part_the_unrelaxed_fragments_kJ_per_mol": 291, "their_relaxation_afterwards_kJ_per_mol": {"the rest": -59, "the ligand": 0}}, "ceilings_on_the_rate": {"method": "A rough ceiling, as no path was searched: the equilibrium constant, times the rate at which the two products would rejoin if every collision of hard spheres 5 Å across did so, and at most kT/h. A barrier to rejoining, a change of spin or the need to line up makes the real rate lower, perhaps by powers of ten. It's the forward rate alone, in the high-pressure limit, so a small molecule at a reactor's pressure can be far slower, and a surface far faster. The rates aren't checked against measurements, and an error of 10 kJ/mol changes one 8-fold at 300 °C. The methods share their entropies, whose error can be tenfold too, and isn't in the spread.", "200 °C": {"log10_of_the_rate_per_s": {"ωB97M-V": -5.9, "PBE0-D3(BJ)": -7.3, "r²SCAN-D4": -10.7, "ωB97M(2)": -7.7, "CCSD(T)": -6.3}, "spread_across_methods_in_powers_of_ten": 4.8, "in_ωB97M-V": {"set_by": "the products' parting", "ΔH_kJ_per_mol": 213, "log10_of_the_prefactor_of_exp(−ΔH/RT)_per_s": 17.6}}, "300 °C": {"log10_of_the_rate_per_s": {"ωB97M-V": -1.8, "PBE0-D3(BJ)": -3.1, "r²SCAN-D4": -5.8, "ωB97M(2)": -3.3, "CCSD(T)": -2.2}, "spread_across_methods_in_powers_of_ten": 3.9, "in_ωB97M-V": {"set_by": "the products' parting", "ΔH_kJ_per_mol": 213, "log10_of_the_prefactor_of_exp(−ΔH/RT)_per_s": 17.5}}, "400 °C": {"log10_of_the_rate_per_s": {"ωB97M-V": 1.0, "PBE0-D3(BJ)": 0.0, "r²SCAN-D4": -2.4, "ωB97M(2)": -0.3, "CCSD(T)": 0.7}, "spread_across_methods_in_powers_of_ten": 3.4, "in_ωB97M-V": {"set_by": "the products' parting", "ΔH_kJ_per_mol": 213, "log10_of_the_prefactor_of_exp(−ΔH/RT)_per_s": 17.5}}}, "species": [{"species": "MoF2Cl3", "name": "trichlorodifluoromolybdenum", "formula": "Cl3F2Mo", "spin": "doublet", "⟨S²⟩_in_ωB97M-V": 0.754, "starts_relaxed": {"by the learned potential": 16, "by DFT, until clearly higher": 7}, "in_PBE0-D3(BJ)": {"bonds_to_the_centre": [{"ligand": "F", "count": 2, "distances_Å": {"Mo–F": 1.803}, "bond_order": 0.88, "relaxed_force_constant_N_per_m": 462, "ligand's_intrinsic_charge_e": -0.38}, {"ligand": "Cl", "count": 1, "distances_Å": {"Mo–Cl": 2.216}, "bond_order": 1.08, "relaxed_force_constant_N_per_m": 286, "ligand's_intrinsic_charge_e": -0.21}, {"ligand": "Cl", "count": 2, "distances_Å": {"Mo–Cl": 2.288}, "bond_order": 0.87, "relaxed_force_constant_N_per_m": 229, "ligand's_intrinsic_charge_e": -0.33}], "angles_degrees": {"Cl–Mo–Cl": [92, 176], "Cl–Mo–F": [89, 113], "F–Mo–F": [133]}, "centre's_charge_e": {"intrinsic": 1.62, "Bader": 2.44}, "centre's_intrinsic_spin_population": 0.82, "dipole_moment_D": 0.23, "highest_filled_level_eV": -7.99, "orbital_gap_eV": 2.87, "zero_point_energy_kJ_per_mol": 23.2, "entropy_at_298_K_J_per_mol_K": 387, "strongest_harmonic_infrared_bands_[cm⁻¹,km/mol]": [[268, 16], [413, 255], [448, 47], [705, 63], [729, 207]], "atoms_Å": "Mo 0.000 0.000 0.000; F 0.160 -0.987 -1.500; F -1.419 0.678 0.882; Cl 1.942 0.480 0.953; Cl -0.204 -1.929 1.213; Cl 0.076 1.898 -1.276"}}, {"species": "MoF2Cl2", "name": "dichlorodifluoromolybdenum", "formula": "Cl2F2Mo", "spin": "triplet", "⟨S²⟩_in_ωB97M-V": 2.008, "spins_tried": ["singlet", "triplet"], "electronic_energies_of_other_low_spins_over_this_one_kJ_per_mol": {"broken-symmetry singlet (a mixture of spins, with ⟨S²⟩ = 0.97 in ωB97M-V)": {"ωB97M-V": 31.7, "PBE0-D3(BJ)": 35.7, "r²SCAN-D4": 40.6, "ωB97M(2)": 32.8}}, "starts_relaxed": {"by the learned potential": 34, "by DFT, until clearly higher": 10}, "in_PBE0-D3(BJ)": {"bonds_to_the_centre": [{"ligand": "F", "count": 2, "distances_Å": {"Mo–F": 1.838}, "bond_order": 0.83, "relaxed_force_constant_N_per_m": 450, "ligand's_intrinsic_charge_e": -0.46}, {"ligand": "Cl", "count": 2, "distances_Å": {"Mo–Cl": 2.237}, "bond_order": 1.01, "relaxed_force_constant_N_per_m": 278, "ligand's_intrinsic_charge_e": -0.31}], "angles_degrees": {"Cl–Mo–Cl": [103], "Cl–Mo–F": [109, 110], "F–Mo–F": [115]}, "centre's_charge_e": {"intrinsic": 1.54, "Bader": 2.18}, "centre's_intrinsic_spin_population": 1.72, "dipole_moment_D": 0.27, "highest_filled_level_eV": -7.38, "orbital_gap_eV": 4.08, "zero_point_energy_kJ_per_mol": 17.0, "entropy_at_298_K_J_per_mol_K": 370, "strongest_harmonic_infrared_bands_[cm⁻¹,km/mol]": [[111, 28], [167, 8], [430, 135], [695, 312]], "atoms_Å": "Mo 0.000 0.000 0.000; F 0.649 -1.477 -0.879; F 0.945 1.551 -0.278; Cl -0.107 -0.424 2.194; Cl -2.142 0.320 -0.561"}}, {"species": "Cl", "name": "chlorine atom", "formula": "Cl", "smiles": "[Cl]", "spin": "doublet", "⟨S²⟩_in_ωB97M-V": 0.752}], "run_times": ["search over shapes, conformers and spins, with the learned potential OrbMol-v2, 2 runs (5 to 6 atoms): 26 s each on 4 vCPUs (AMD EPYC).", "PBE0-D3(BJ) relaxations and vibrations, in the DFT code, 3 runs (1 to 6 atoms): 5 to 1,770 s each on 4 vCPUs (AMD EPYC, Intel Xeon).", "single points in four functionals, with PBE0's charges and bond orders, in the DFT code, 4 runs (1 to 6 atoms): 7 to 129 s each on 4 vCPUs (AMD EPYC, Intel Xeon).", "PBE0 single points without and with spin–orbit coupling, in the DFT code, 3 runs (2 to 6 atoms): 3 to 56 s each on 4 vCPUs (AMD EPYC).", "CCSD(T) in a triple-zeta basis, and MP2 in a quadruple-zeta one, in the DFT code (6 atoms): 433 s on 16 vCPUs (AMD EPYC).", "CCSD(T) in a triple-zeta basis, and MP2 in a quadruple-zeta one, in the DFT code (5 atoms): 206 s on 8 vCPUs (AMD EPYC).", "CCSD(T) in a triple-zeta basis, and MP2 in a quadruple-zeta one, in the DFT code (1 atoms): 4 s on 4 vCPUs (AMD EPYC).", "PBE0-D3(BJ) single points of the two unrelaxed fragments, in the DFT code (5 atoms): 9 s on 4 vCPUs (AMD EPYC)."]}